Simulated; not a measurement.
{"formula": "SrSn3S4", "space_group": "Pm", "property": "point defect", "of": {"defect": "interstitial H"}, "method": {"name": "HSE06 supercell at one k-point, with the atoms held where r²SCAN+rVV10 left them after a search in PBEsol, and corrected for its size", "program": "VASP 6.6.1, with our DFT code for the band gap and the permittivities, our DFT code for the step to the valence-band top, and pydefect 0.10.1 for the correction", "known_error": "Hydrogen's levels were 0.09 eV from measured ones on average in eight semiconductors. Any check of this hybrid's levels against measurement, here or in the notes, used r²SCAN's step from the supercell's highest filled level to the valence-band top. None was repeated with the hybrid's own step, which is used here. That step is calculated in our DFT code, and is taken to be the same in VASP."}, "notes": ["Charges from +1 to −1 were calculated, in a supercell of 48 atoms whose images lie 9.6 Å apart. There, at one mean-value k-point, away from Γ, VASP relaxed twelve defect structures with PBEsol, and then, with r²SCAN+rVV10, the best at each charge that the defect held. A relaxation stops, often at its first step in the second functional, once it is predicted to gain under 4 meV more in the first or 8 meV in the second, and that gain is counted. One that runs out of steps may have up to 50 meV left. The size correction (after Kumagai and Oba) uses a static permittivity of 20 to 37 by axis.", "Only its likeliest places were calculated, so a lower one may have been missed. Only the nearest neighbours are listed, so longer bonds may be left out."], "caution": "The crystal's structure or ground state is in some doubt; see the notes after the results.", "values": {"host_band_gap_eV": 1.08, "stable_charges": [1, -1], "transition_levels": [{"charges": "+1/-1", "above_valence_band_eV": 0.55, "below_conduction_band_eV": 0.53}]}, "structure": {"cell": {"a": 4.332, "b": 4.044, "c": 11.374, "beta": 92.04}, "sites": [["Sr", "1a", 0, 0, 0], ["Sn", "1a", 0.2075, 0, 0.5103], ["Sn", "1b", 0.5227, 0.5, 0.7302], ["Sn", "1b", 0.7185, 0.5, 0.2417], ["S", "1a", 0.3308, 0, 0.2518], ["S", "1a", 0.9171, 0, 0.7372], ["S", "1b", 0.4901, 0.5, 0.956], ["S", "1b", 0.8238, 0.5, 0.4628]], "relaxed_in": "r²SCAN+rVV10", "starting_structure": "a calculated one from the Open Quantum Materials Database"}, "ground_state": {"method": "r²SCAN+rVV10", "program": "our DFT code", "energy_above_hull_meV_per_atom": 32, "magnetic_order": "none"}, "notes_on_the_results": {"notes": ["VASP then ran HSE06 on two of the defect's structures and on the perfect cell, with the atoms held. Those are the states that were stable in r²SCAN or might become so, and the hybrid hasn't tested any other charge. The valence-band top is the perfect cell's highest level, moved by HSE06's own step from its k-point to the true top, and the gap of 1.1 eV is HSE06's by our DFT code. These values leave out spin–orbit coupling, which narrows the ground state's gap by 0.05 eV. The step from the perfect cell's highest filled level to the valence-band top is 0.49 eV, by two HSE06 runs in our DFT code on r²SCAN+rVV10's structures: the perfect supercell at its one k-point, and the crystal's own cell on a k-mesh. Having only one k-point shifts that level, usually downwards through the exact exchange, and counting the step from it cancels that error.", "As the Fermi level rises through the gap, the defect's charge goes from +1 to −1. (+1/−1) lies 0.55 eV above the valence-band top and 0.53 eV below the conduction-band bottom. It takes more than one electron at once (negative U), and there the charge 0 lies 0.53 eV higher by a hydrogen-like estimate.", "Counting from the valence-band top, the study from r²SCAN+rVV10's energies, in the same gap, has (+1/−1) at 0.53 eV.", "At a charge of +1, it has 1 S at 1.36 Å, and one Sn atom has moved 0.8 Å away from it. At a charge of −1, it has 2 Sn at 1.94 to 2.53 Å and 2 Sr at 2.54 Å.", "The remaining notes are on the crystal's structure and ground state.", "At its size, the gap in r²SCAN+rVV10 is typically 20 to 40% too narrow, by our tests, and can be under half the real one."]}, "run_times": {"this_property": ["Our DFT code, r²SCAN single point (8 atoms, 50 k-points): 10 s on 4 vCPUs (Intel Xeon Platinum 8259CL).", "Our DFT code, r²SCAN single point (8 atoms, 196 k-points): 3 s on one H100 GPU.", "Our DFT code, r²SCAN single point with band energies, 4 runs (8 atoms, 50 k-points): from 8 s (bands at 19 k-points) to 20 s (bands at 27 k-points) on 4 vCPUs, summing to 49 s.", "Our DFT code, r²SCAN single point with band energies (8 atoms, 50 k-points, bands at 41 k-points): 3 s on one H100 GPU.", "Our DFT code, HSE06 single point with band energies (8 atoms, 105 k-points, bands at 7 k-points): 3.3 min on 16 vCPUs (AMD EPYC).", "Our DFT code, r²SCAN single point with band energies (8 atoms, 96 k-points, bands at 4 k-points): 11 s on 4 vCPUs (AMD EPYC).", "Our DFT code, r²SCAN DFPT Γ-point phonons, permittivity and Born charges with their ground state (8 atoms, 120 k-points, 360-point k-mesh for the density and further k-points of its own for the field's response): 2.1 min on 16 vCPUs (AMD EPYC).", "pydefect, finite-size charge corrections, 14 runs: 2 to 3 s each on 4 vCPUs, summing to 30 s.", "Our DFT code, HSE06 single point of the perfect supercell for the step to the valence-band top (48 atoms, 1 k-point): 10 s on 16 vCPUs (Intel Xeon).", "Our DFT code, HSE06 single point with band edges for the step to the valence-band top (8 atoms, 108 k-points): 26 s on 16 vCPUs (Intel Xeon).", "Its runs, timed or not, include those on the perfect crystal, and the semilocal search for the defect's structures."]}}